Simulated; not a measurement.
{"formula": "K2FeP2S6", "space_group": "P2_1/c", "property": "magnetic ordering temperature, exchange couplings and magnons", "method": {"name": "r²SCAN fit to collinear orders' energies, with a classical Monte Carlo", "program": "The DFT code and UppASD 6.0.2", "known_error": "On insulators in our tests, it came within a quarter of the measured ordering temperature for 8 of 17, and was mostly too high."}, "notes": ["The couplings are from the energies of collinear orders, with the relaxed crystal held. 13 runs were made, in cells of up to 44 atoms. The k-meshes have 12 to 24 points.", "The magnons are from linear spin-wave theory without anisotropy.", "The Curie–Weiss temperature is much rougher than an ordering temperature, and can have the wrong sign where couplings compete.", "A coupling's neighbours are the number of such pairs that an atom of its first site has, on average.", "With the same couplings, quantum spins S would have mean-field and Curie–Weiss temperatures (S + 1)/S times as large as these classical ones.", "For Cr, Mn, Fe and Ni, r²SCAN's couplings are about 1.2 to 2.2 times too strong (judging by Alaei et al., arXiv:2504.15764). Classical spins order too low, which partly hides that in the temperature.", "The remaining notes are on the crystal's structure and ground state.", "r²SCAN can choose the wrong magnetic order, or give one to a crystal that really has none."], "caution": "The crystal's structure or ground state is in some doubt; see the notes after the results.", "values": {"neel_temperature_K": 11, "mean_field_temperature_K": 27, "curie_weiss_temperature_K": -29, "model_keeps_the_order": true, "magnon_bandwidth_meV": 3.6, "fastest_magnon_speed_km_per_s": 3.1, "slowest_magnon_speed_km_per_s": 0.61, "mean_spins_with_what_they_induce_μB": {"Fe": 4.0}, "chief_couplings": [{"pair": "Fe–Fe", "distance_Å": 6.04, "neighbours": 2, "spins": "opposed", "J_meV": -3.15}, {"pair": "Fe–Fe", "distance_Å": 7.45, "neighbours": 2, "spins": "opposed", "J_meV": -0.34}, {"pair": "Fe–Fe", "distance_Å": 7.49, "neighbours": 4, "spins": "opposed", "J_meV": -0.08}, {"pair": "Fe–Fe", "distance_Å": 8.09, "neighbours": 4, "spins": "parallel", "J_meV": -0.02}, {"pair": "Fe–Fe", "distance_Å": 8.55, "neighbours": 2, "spins": "parallel", "J_meV": -0.07}]}, "structure": {"cell": {"a": 6.042, "b": 12.295, "c": 8.55, "beta": 121.59}, "sites": [["K", "4e", 0.3224, 0.1885, 0.5377], ["Fe", "2a", 0, 0, 0], ["P", "4e", 0.346, 0.5325, 0.3654], ["S", "4e", 0.0696, 0.0841, 0.7566], ["S", "4e", 0.1984, 0.663, 0.4244], ["S", "4e", 0.4493, 0.0601, 0.2576]], "relaxed_in": "r²SCAN", "starting_structure": "a measured one from the Crystallography Open Database"}, "ground_state": {"method": "r²SCAN", "program": "dft", "energy_above_hull_meV_per_atom": 0, "magnetic_order": "antiferromagnetic"}, "notes_on_the_results": {"notes": ["They are fitted to E = −Σ J e·e over pairs of unit vectors, so a positive J favours parallel spins. There are 5 couplings, out to 8.6 Å, which take in those of longer bonds. The fit misses the energies by 0.00 meV per spin, where those energies span 7.3 meV per spin.", "All of one atom's couplings add up to: Fe +7.09 meV. In such a sum each counts as positive where it favours this order. In the model, parallel spins lie 7.3 meV per spin above this order, with the structure held.", "In the model this order is stable against every small turn, so no spiral, canting or other order lies lower.", "The remaining notes are on the crystal's structure and ground state.", "Without a U, the gap in r²SCAN of a compound with moments on an open d shell can be several times too narrow."]}, "run_times": {"this_property": ["r²SCAN single point, 13 runs (spin-polarised): from 12 s (22 atoms, 24 k-points) to 26 s (44 atoms, 12 k-points) on 16 vCPUs (AMD EPYC), summing to 4.2 min.", "UppASD, classical Heisenberg Monte Carlo temperature scan with the model's ground state and spin waves (4 spins and 28 couplings per cell, supercells of some thousands of spins): 30 s on 16 vCPUs (AMD EPYC).", "Together these used 74 vCPU-minutes."]}}